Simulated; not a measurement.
{"subject": "a clean grain boundary", "material": "W (bcc)", "boundary": "Σ33 (714)[11-2] symmetric tilt boundary", "method": "Plane-wave PAW DFT in our DFT code, at 0 K, without vibrations or spin–orbit coupling. The cell is a periodic bicrystal of 66 atoms, with two equivalent boundaries about 13 Å apart. r²SCAN relaxed its atoms (to 0.01 eV/Å, from a shaken start in place of the program's test for saddles) and its third vector, with the other two held at r²SCAN's bulk lattice. The boundary's energy is the bicrystal's excess over the perfect crystal, on the same k-points in the plane. The work of separation is the energy to part one boundary into two faces in the same repeat, so it has no plastic work and no larger reconstruction. The faces are as the cut leaves them, and may keep part of the boundary. r²SCAN relaxed the faces on a coarser mesh, and their energy is on the bicrystal's. The values in PBEsol and RPBE are single points on r²SCAN's structures, scaled evenly to each method's own bulk volume. The bicrystal's mesh has 80 k-points, a Gaussian smearing of 0.15 eV is extrapolated to none, and the smooth cutoff's middle is 450 eV in r²SCAN, 450 eV in PBEsol and 450 eV in RPBE. The search for lower electronic states was on for these energies.", "search": "Potentials only proposed the structures. 3,953 trials, many with annealing, varied the grains' slide and the boundary's number of atoms, in repeats of up to 2 coincidence cells. Most ran on the learned potential NEP89, and the learned potential PET-MAD ranked the best. The first two searches, which were independent, ended on the same energy. r²SCAN relaxed 5 candidates, and this is the lowest that ended soundly, or the simplest within 0.003 J/m² plus 0.7% of it. The cut is the weakest that the potential found among 52 flat and wavy ones.", "lab_check": "This sort missed its lab check, of clean boundaries in metals. The median of three of our higher-energy boundaries stood for a polycrystal. The energies were measured hot, and ours are at 0 K. Works of separation are unchecked.", "our_tests": "These are of samples from all our crystals. Of 62 boundaries searched again, about three times as long and from other seeds, 4 fell by 3 to 5% in energy and no other by over 1%. In 30, grains 1.7 times as thick changed the energy by 1.3% on average (at most 6.5%), and the excess volume by 0.03 Å (10% of its mean). Relaxing 13 again, with no symmetry and the program's own tolerances and test for saddles, left 12 within 0.5%, while one grain of the other transformed. On six, VASP's r²SCAN was within 3% of our DFT code's in the work of separation, and in the energy within 4%, or 0.003 J/m² for a twin of 0.02.", "geometry": {"relation": "The upper grain is the lower one turned by 180° about the boundary's normal.", "disorientation_deg": 33.6, "lower_grain's_directions": {"x": "[11-2]", "y": "[-131]"}, "r²SCAN_lattice_constants_A": [3.169, 3.169, 3.169], "in_series": ["symmetric tilt about [11-2], at 117.0° (the tilt angle, which is 0° on (1-10))"]}, "boundary_energy_J_m2": {"r²SCAN": 2.904, "PBEsol": 2.798, "RPBE": 2.593}, "work_of_separation_J_m2": {"r²SCAN": 5.02, "PBEsol": 5.2, "RPBE": 4.34}, "agreement": "The methods agree on the sign of the boundary's energy, and span 11% of r²SCAN's value. The methods agree on the sign of the work of separation, and span 17% of r²SCAN's value.", "r²SCAN_plain_faces": {"about": "r²SCAN relaxed the perfect crystal's slab, 14 Å thick or more and in its smallest repeat, at the flat cut on this plane that the potential found weakest. Where the grains' planes differ, it's the mean of their two slabs. The work to those faces is the work of that cleaving less the boundary's energy.", "work_of_cleaving_the_perfect_crystal_J_m2": 7.9, "work_of_separation_to_those_faces_J_m2": 5.0}, "r²SCAN_form": {"about": "A bond joins atoms within 3.83 Å. An atom is disturbed if its nearest shells, of twelve or more atoms, lie, as a root mean square, over a tenth of the shortest bond from their places in either grain. A hole's radius is the distance from its middle to the nearest nucleus. Counts are for one boundary.", "excess_volume_A3_per_A2": 0.37, "repeat_in_coincidence_cells": 1, "repeat's_area_A2": 40.8, "the_boundary's_plane_is": "a glide plane", "disturbed_atoms_per_nm2": 34.3, "net_bonds_missing_per_nm2": 9.8, "bonds_cut_in_separation_per_nm2": 53.9, "shortest_distances_A": {"bicrystal": {"W–W": 2.46}, "bulk": {"W–W": 2.74}}, "roomiest_hole's_radius_A": {"bicrystal": 2.21, "bulk": 1.77}}, "r²SCAN_sites": {"about": "The 7 most disturbed of the boundary's unlike sites, and then the bulk's.", "columns": ["element", "height_over_the_boundary_A", "in_each_repeat", "bonds", "shortest_bond_A", "mean_bond_A", "voronoi_volume_A3", "bader_charge_e"], "rows": [["W", 0.56, 2, 12, 2.46, 2.93, 16.5, -0.19], ["W", 0.66, 2, 14, 2.65, 3.03, 17.9, 0.08], ["W", 1.07, 2, 15, 2.65, 3.11, 18.2, 0.07], ["W", 1.7, 2, 13, 2.46, 2.96, 16.1, -0.13], ["W", 1.89, 2, 13, 2.72, 2.94, 17.4, 0.09], ["W", 2.35, 2, 14, 2.55, 3.0, 16.8, 0.03], ["W", 2.73, 2, 13, 2.67, 2.9, 16.0, -0.08], ["W", "bulk", null, 14, 2.74, 2.93, 15.9, 0.0]]}, "r²SCAN_other_forms": [{"repeat_in_coincidence_cells": 2, "boundary_energy_J_m2": 2.949, "excess_volume_A3_per_A2": 0.36}, {"repeat_in_coincidence_cells": 1, "boundary_energy_J_m2": 2.97, "excess_volume_A3_per_A2": 0.36}], "r²SCAN_structure": {"about": "The relaxed bicrystal, in Cartesian Å. One boundary lies at z = 13.24, and the other at about 0.", "cell": [[7.762, 0.0, 0.0], [0.0, 5.255, 0.0], [0.0, 0.0, 26.488]], "atoms": ["W 4.47 5.25 0.56", "W 5.77 2.81 0.66", "W 7.12 0.57 1.07", "W 0.67 3.58 1.70", "W 1.94 1.13 1.89", "W 3.24 3.90 2.35", "W 4.52 1.54 2.73", "W 5.84 4.39 3.11", "W 7.10 2.01 3.48", "W 0.65 4.92 3.91", "W 1.95 2.51 4.29", "W 3.24 0.12 4.67", "W 4.54 2.98 5.07", "W 5.82 0.59 5.45", "W 7.12 3.46 5.85", "W 0.64 1.08 6.23", "W 1.94 3.94 6.62", "W 3.24 1.55 7.02", "W 4.53 4.42 7.39", "W 5.82 2.04 7.80", "W 7.11 4.90 8.18", "W 0.64 2.51 8.57", "W 1.93 0.12 8.96", "W 3.24 2.96 9.33", "W 4.54 0.61 9.76", "W 5.81 3.49 10.14", "W 7.13 1.09 10.51", "W 0.64 3.98 10.90", "W 1.94 1.49 11.35", "W 3.21 4.31 11.54", "W 4.52 2.05 12.18", "W 5.87 5.07 12.59", "W 7.17 2.64 12.68", "W 3.29 0.01 13.81", "W 1.99 2.44 13.90", "W 0.64 4.68 14.31", "W 7.09 1.68 14.95", "W 5.82 4.12 15.13", "W 4.52 1.35 15.59", "W 3.25 3.71 15.98", "W 1.92 0.86 16.35", "W 0.66 3.24 16.72", "W 7.12 0.33 17.16", "W 5.81 2.75 17.53", "W 4.52 5.14 17.92", "W 3.23 2.27 18.31", "W 1.94 4.66 18.69", "W 0.65 1.80 19.10", "W 7.12 4.18 19.47", "W 5.82 1.31 19.87", "W 4.52 3.71 20.26", "W 3.24 0.83 20.64", "W 1.94 3.22 21.04", "W 0.65 0.35 21.42", "W 7.12 2.75 21.82", "W 5.83 5.13 22.20", "W 4.53 2.29 22.58", "W 3.22 4.64 23.01", "W 1.96 1.77 23.38", "W 0.64 4.17 23.75", "W 7.12 1.28 24.14", "W 5.83 3.76 24.60", "W 4.55 0.95 24.78", "W 3.24 3.20 25.42", "W 1.89 0.18 25.83", "W 0.59 2.62 25.92"]}, "run_times": ["search for the boundary's low forms, on the learned potential NEP89 (in LAMMPS) and the learned potential PET-MAD, 2 runs: 759 to 776 s each on 16 vCPUs (AMD EPYC).", "r²SCAN relaxation of the bulk, in our DFT code (1 atoms): 18 s on 16 vCPUs (AMD EPYC).", "r²SCAN relaxation of one form of the boundary, with single points of it and of the perfect crystal, in our DFT code, 4 runs (66 atoms): 443 to 1,120 s each on 16 vCPUs (AMD EPYC 9755, Intel Xeon, Intel Xeon Platinum 8488C).", "r²SCAN relaxation of one form of the boundary, with single points of it and of the perfect crystal, in our DFT code (132 atoms): 458 s on 32 vCPUs (Intel Xeon).", "r²SCAN single points of the bicrystal and the perfect crystal, in our DFT code, 2 runs (66 atoms): 1,384 to 2,535 s each on 16 vCPUs (AMD EPYC 9755, Intel Xeon).", "search for the weakest cut, on the learned potential PET-MAD (66 atoms): 55 s on 16 vCPUs (AMD EPYC).", "r²SCAN relaxation and single point of the cleaved cell, in our DFT code, 2 runs (36 to 66 atoms): 364 to 2,673 s each on 16 vCPUs (Intel Xeon).", "PBEsol relaxation of the bulk, in our DFT code (1 atoms): 13 s on 16 vCPUs (AMD EPYC).", "PBEsol single points of the bicrystal and the perfect crystal, in our DFT code (66 atoms): 894 s on 16 vCPUs (AMD EPYC 9755).", "PBEsol single point of the cleaved cell, in our DFT code (66 atoms): 652 s on 16 vCPUs (AMD EPYC).", "RPBE relaxation of the bulk, in our DFT code (1 atoms): 14 s on 16 vCPUs (AMD EPYC).", "RPBE single points of the bicrystal and the perfect crystal, in our DFT code (66 atoms): 747 s on 16 vCPUs (Intel Xeon).", "RPBE single point of the cleaved cell, in our DFT code (66 atoms): 1,614 s on 16 vCPUs (AMD EPYC 9755).", "r²SCAN single points of the bicrystal and the perfect crystal, in our DFT code (132 atoms): 1,896 s on 32 vCPUs (Intel Xeon).", "search for the perfect crystal's weakest flat cut, on the learned potential PET-MAD (36 atoms): 24 s on 8 vCPUs (AMD EPYC)."]}